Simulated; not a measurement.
{"formula": "La4ScAg5", "space_group": "P4/mmm", "property": "optical response and colour of a metal", "method": {"name": "r²SCAN", "program": "dft", "known_error": "In our tests on 21 metals, its reflectance near 633 nm missed the measured one by 4 percentage points in the median, but by 19 to 28 in copper, TiN and AuAl₂, and in an earlier test by 38 in VN."}, "notes": ["The spectrum is that of independent particles, without local fields or spin–orbit coupling. The free electrons' damping isn't calculated, but taken as 0.1 eV. The transitions between bands are smeared by 0.1 eV, and their lifetimes, which would smooth peaks and dips, are left out.", "A reflectance is a flat surface's at normal incidence, and the colour is that of its mirror reflection in daylight. They and ε are means over polarisations. The film is free-standing and has that mean ε, and the sunlight is AM1.5G. The sphere is far smaller than the wavelength, and a value for a range is a mean over photon energy. The dip is the lowest clear local minimum from 390 to 750 nm, and its place is only rough.", "r²SCAN puts the filled d bands of Ag too high, so any transitions from them begin too low, in a true metal by some tenths of an eV. r²SCAN misplaces the f levels of La, so the transitions from or to them are unreliable.", "The lowest plasmon is taken as the first energy at which ε₁ rises through zero with an ε₂ under 2, or under 5 if that zero is sharp. The strongest peak of energy loss can lie far higher. Over 8 eV ε₁ often grazes zero, so the plasmon can be many eV wide, and another zero could have counted. Its energy hasn't been tested against measurement."], "values": {"unscreened_plasma_energy_of_free_electrons_eV": 4.38, "least_unscreened_plasma_energy_over_polarisations_eV": 3.39, "polarisation_of_plasmon_and_onset": "across c", "lowest_plasmon_eV": 10.76, "interband_onset_eV": null, "reflectance_percent": {"450 nm": 49, "550 nm": 47, "633 nm": 52, "650 nm": 54}, "permittivity_at_633_nm": {"ε1": -3.8, "ε2": 10}, "dip_in_reflectance": {"wavelength_nm": 570, "reflectance_percent": 46}, "interband_ε2": {"0.5 eV": 55, "0.75 eV": 38, "1 eV": 27, "1.25 eV": 18, "1.5 eV": 14, "2 eV": 9.9, "3 eV": 7.2, "5 eV": 4.8}, "plasmonic_quality_−ε1/ε2_at_633_nm": 0.37, "colour_CIELAB": {"L*": 75, "a*": 0, "b*": -1, "C*": 1}, "sunlight_absorbed_by_an_opaque_piece_percent": 40, "daylight_through_a_10_nm_film_percent": 36, "width_of_hyperbolic_range_eV": 0.0, "absorption_of_a_small_sphere_in_water_um2_per_um3": {"400 to 700 nm": 26, "700 to 1350 nm": 7.2}, "mean_interband_ε2_from_800_to_2500_nm": 28}, "structure": {"cell": {"a": 3.691, "c": 19.095}, "sites": [["La", "2g", 0, 0, 0.1871], ["La", "2g", 0, 0, 0.3959], ["Sc", "1a", 0, 0, 0], ["Ag", "1d", 0.5, 0.5, 0.5], ["Ag", "2h", 0.5, 0.5, 0.0773], ["Ag", "2h", 0.5, 0.5, 0.2921]], "relaxed_in": "r²SCAN", "starting_structure": "a calculated one from the Alexandria database"}, "ground_state": {"method": "r²SCAN", "program": "dft", "energy_above_hull_meV_per_atom": 28, "magnetic_order": "none"}, "notes_on_the_results": {"notes": ["The free electrons' plasma energy is 4.38 eV (4.8 across c and 3.4 along c). The plasmon is given for light polarised across c, where the crystal conducts best. That polarisation's ε₁ first rises through zero at 3.79 eV, but with an ε₂ of 6.1 that is too damped to count as a plasmon. The lowest zero that is sharp, or has little loss, is the plasmon at 10.76 eV.", "Up to 8 eV, the mean ε₂ of the transitions between bands has a local peak of 7.1 at 5.9 eV. For light polarised across c, the ε₂ of the transitions between bands is already over 1 at 0.3 eV, the lowest energy that is looked at, so no onset is given. A clear window, in which it stays under 1 just above the plasmon, is looked for only where the plasmon lies under 5 eV.", "Between 0.5 and 5 eV, a small sphere of it in water absorbs with its most prominent peak at 4.76 eV, where its cross-section for each volume is 66 μm² per μm³ and ε is 0.06 + 5.3i for the polarisation that absorbs most. The sphere's plasmon needs ε₁ near −3.5 and a small ε₂.", "From 5.66 eV to 5.99 eV, ε₁ is negative for one polarisation and positive for another, and that is the widest of several such stretches. But to count as hyperbolic it has to be larger in size than ε₂ in both, and no such range is 0.05 eV wide. Within that stretch it comes nearest at 5.90 eV, where ε is −0.82 + 7.1i across c and 0.82 + 7.1i along c."]}, "run_times": {"this_property": ["r²SCAN single point with independent-particle optics (10 atoms, 288 k-points, 204 bands, k·p interpolation between the k-points): 3.2 min on 4 vCPUs (AMD EPYC)."]}}